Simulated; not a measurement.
{"formula": "Cu3GaAl2Se6", "space_group": "C2", "property": "surface energy and band edges", "of": {"face": "(1 1 1)", "terminations": ["3 Se, with 3 Al at 0.63 Å, 3 Se at 1.25 Å and Ga2Al at 1.87 Å beneath it as cut", "3 Cu, with 3 Se at 0.62 Å, 3 Cu at 1.25 Å, 3 Se at 1.88 Å and Ga2Al at 2.50 Å beneath it as cut"]}, "method": {"name": "r²SCAN on a slab, with HSE06 for the band edges that are marked so", "program": "dft", "known_error": "In our tests on ten faces, ionisation energies were on average 0.4 eV off in HSE06 and 0.8 in r²SCAN, and up to 1.1 and 1.7 too low (MgO), and seven faces' affinities 0.3 and 0.4 eV off on average, and up to 0.9 and 1.2; the surface energy is untested."}, "notes": ["The cut breaks 8.6 Cu–Se (2.41 to 2.43 Å) and 2.9 Al–Se (2.40 to 2.41 Å) bonds per nm², for the two new faces together.", "The slab's two sides differ, so its energy and stress are their means, and any pair of numbers is in the order of the terminations.", "The slab is bare and stoichiometric. A learned potential (PET-OMat) chose its cut and starting positions, from which r²SCAN relaxed it, with its middle held. A reconstruction may have been missed.", "The remaining notes are on the crystal's structure and ground state.", "r²SCAN puts Cu's and Ag's filled d levels too high, so such a compound's gap is typically 0.6 to 1.1 eV too narrow, and can close."], "caution": "Some of these results are doubtful; see the notes after them.", "values": {"mean_surface_energy_J_per_m2": 0.49, "ionisation_energy_eV": [5.32, 5.09], "electron_affinity_eV": [4.2, 3.97], "ionisation_energy_hse06_eV": [5.91, 5.69], "electron_affinity_hse06_eV": [4.0, 3.77], "mean_tensile_surface_stress_averaged_over_directions_N_per_m": 0.0, "outer_atoms_move_out_from_slab_middle_A": [{"Se": -0.05}, {"Cu": -0.97}]}, "structure": {"cell": {"a": 7.919, "b": 11.061, "c": 12.521, "beta": 108.43}, "sites": [["Cu", "2a", 0, 0, 0], ["Cu", "2b", 0, 0.2517, 0.5], ["Cu", "4c", 0.1665, 0.5008, 0.3336], ["Cu", "4c", 0.1666, 0.75, 0.8328], ["Ga", "4c", 0.1668, 0.2505, 0.8337], ["Al", "2a", 0, 0.5005, 0], ["Al", "2b", 0, 0.7507, 0.5], ["Al", "4c", 0.1669, 1.0006, 0.3334], ["Se", "4c", 0.0822, 0.6245, 0.1665], ["Se", "4c", 0.0814, 0.8758, 0.6656], ["Se", "4c", 0.0834, 0.3765, 0.6662], ["Se", "4c", 0.0845, 0.1244, 0.1669], ["Se", "4c", 0.25, 0.3762, 0.0013], ["Se", "4c", 0.2495, 0.626, 0.5011]], "relaxed_in": "r²SCAN", "starting_structure": "a guess, made by putting other elements into another crystal's structure, and relaxing or resizing it with learned potentials", "slab": {"atoms": 120, "thickness_A": 25.0, "surface_cell": {"a": 6.8, "b": 15.31, "gamma": 90.4}}}, "ground_state": {"method": "r²SCAN", "program": "dft", "energy_above_hull_meV_per_atom": 1, "magnetic_order": "none"}, "notes_on_the_results": {"notes": ["Relaxing forms new Cu–Cu bonds of 2.66 Å.", "It moves Cu atoms by up to 1.2 Å, so the values are of a face that has rearranged, and may no longer end as it was cut.", "Another cut of this face gives 0.46 J/m², as the mean of its two sides."]}, "run_times": {"this_property": ["The learned potential PET-OMat, first guess at the structure, which DFT may not use (24 atoms): 9 s on 4 vCPUs (AMD EPYC).", "The learned potential PET-OMat, screening and relaxations of candidate slabs, 5 runs: from 54 s (at most 128 atoms, 1 face) to 8.3 min (at most 128 atoms, 16 faces) on 16 vCPUs, summing to 12 min.", "r²SCAN single point, 23 runs: from 21 s (72 atoms, 2 k-points, cell with vacuum) to 13 min (144 atoms, 24 k-points, cell with vacuum) on 16 vCPUs (AMD EPYC), summing to 48 min.", "r²SCAN single point, 8 runs (24 atoms): from 16 s (4 k-points, cell with vacuum) to 58 s (30 k-points) on 4 vCPUs (AMD EPYC), summing to 5.0 min.", "r²SCAN relaxation in a fixed cell, 12 runs (cell with vacuum): from 21 s (24 atoms, 9 k-points, 5 steps) to 4.5 min (120 atoms, 6 k-points, 5 steps) on 16 vCPUs (AMD EPYC), summing to 26 min.", "r²SCAN single point with band energies, 7 runs: from 18 s (24 atoms, 45 k-points, bands at 1 k-point) to 8.2 min (120 atoms, 6 k-points, bands at 17 k-points, cell with vacuum) on 16 vCPUs (AMD EPYC), summing to 32 min.", "r²SCAN single point with band energies (24 atoms, 12 k-points, bands at 1 k-point): 24 s on 4 vCPUs (AMD EPYC).", "HSE06 single point with band energies (24 atoms, 45 k-points, bands at 1 k-point): 63 s on 32 vCPUs (AMD EPYC).", "HSE06 single point, 6 runs (cell with vacuum): from 28 s (24 atoms, 4 k-points) to 2.2 min (72 atoms, 2 k-points) on 16 vCPUs (AMD EPYC), summing to 9.1 min.", "Together these used 35 vCPU-hours.", "These runs were for 7 cuts of its faces together."]}}